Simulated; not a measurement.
{"formula": "Tl2Np3TeO12", "space_group": "P-1", "property": "electric field gradients and quadrupole couplings", "method": {"name": "r²SCAN+U (U = 1 eV on Np)", "program": "dft", "known_error": "In our tests on 74 crystals, none a known magnet or with a U, 83 quadrupole couplings lay typically 10% from the measured ones, but small ones can be far off, and in four salts with nearly degenerate d orbitals Fe's Mössbauer splittings were mostly 1.6 to 3 times too large."}, "notes": ["The gradients are for atoms at rest. Vzz is the tensor's principal value of largest size. A coupling is the size of eQVzz/h, for the isotope's tabulated quadrupole moment Q (Stone, IAEA, INDC(NDS)-0833, 2021). A site's number counts its element's sites in the structure's order.", "Spin–orbit coupling is left out, which can move the gradients at and beside Tl, Np and Te. In our tests it moved some heavy elements' by next to nothing, and Bi's in Bi₂Se₃ by over half.", "We haven't compared a gradient at Tl with measurement, so the known error doesn't cover it.", "The gradients are those of the magnetic state, whose order, uneven filling of the orbitals or slight distortion can give a site a gradient or an asymmetry that the structure's symmetry forbids. Where it makes a site's atoms differ, the largest is given. An NQR line leaves out the hyperfine field of that order, which would split it.", "The remaining notes are on the crystal's structure and ground state.", "The ground state's moments on neptunium are the spins alone, without the orbital moments that spin–orbit coupling brings. The real moments on neptunium, and their order, may be quite different, or they may vanish.", "With spin–orbit coupling a gap in r²SCAN+U is usually too narrow, so it needn't be nearer the real one than the gap without.", "r²SCAN+U can choose the wrong magnetic order, or give one to a crystal that really has none.", "With a U, an order of the f orbitals can distort a crystal far more than it really does."], "caution": "Some of these results are doubtful; see the notes after them.", "values": {"sites": {"Tl": {"Vzz_1e21_V_per_m2": -15.4, "asymmetry": 0.43}, "Np1": {"Vzz_1e21_V_per_m2": null}, "Np2": {"Vzz_1e21_V_per_m2": null}, "Np3": {"Vzz_1e21_V_per_m2": null}, "Te": {"Vzz_1e21_V_per_m2": 8.61, "asymmetry": 0.34}, "O1": {"Vzz_1e21_V_per_m2": 3.39, "asymmetry": 0.17, "Vzz_axis": "at 14° to its shortest bond (to Np)", "isotope": "17O", "quadrupole_coupling_size_MHz": 2.1, "highest_NQR_line_MHz": 0.626}, "O2": {"Vzz_1e21_V_per_m2": 3.02, "asymmetry": 0.4, "Vzz_axis": "towards a neighbouring Np", "isotope": "17O", "quadrupole_coupling_size_MHz": 1.87, "highest_NQR_line_MHz": 0.544}, "O3": {"Vzz_1e21_V_per_m2": 11.5, "asymmetry": 0.21, "Vzz_axis": "towards a neighbouring Te", "isotope": "17O", "quadrupole_coupling_size_MHz": 7.09, "highest_NQR_line_MHz": 2.11}, "O4": {"Vzz_1e21_V_per_m2": 4.17, "asymmetry": 0.35, "Vzz_axis": "towards a neighbouring Np", "isotope": "17O", "quadrupole_coupling_size_MHz": 2.58, "highest_NQR_line_MHz": 0.756}, "O5": {"Vzz_1e21_V_per_m2": 10.9, "asymmetry": 0.35, "Vzz_axis": "towards a neighbouring Te", "isotope": "17O", "quadrupole_coupling_size_MHz": 6.75, "highest_NQR_line_MHz": 1.98}, "O6": {"Vzz_1e21_V_per_m2": 10.3, "asymmetry": 0.15, "Vzz_axis": "towards a neighbouring Te", "isotope": "17O", "quadrupole_coupling_size_MHz": 6.36, "highest_NQR_line_MHz": 1.9}}}, "structure": {"cell": {"a": 7.725, "b": 7.733, "c": 7.855, "alpha": 61.58, "beta": 60.83, "gamma": 61.85}, "sites": [["Tl", "2i", 0.1889, 0.7201, 0.4553], ["Np", "1a", 0, 0, 0], ["Np", "1e", 0.5, 0.5, 0], ["Np", "1f", 0.5, 0, 0.5], ["Te", "1d", 0.5, 0, 0], ["O", "2i", 0.1685, 0.7078, 0.0685], ["O", "2i", 0.2062, 0.0567, 0.6562], ["O", "2i", 0.2089, 0.0523, 0.0727], ["O", "2i", 0.4381, 0.3466, 0.2829], ["O", "2i", 0.4495, 0.9346, 0.2852], ["O", "2i", 0.4531, 0.2909, 0.9409]], "relaxed_in": "r²SCAN+U (U = 1 eV on Np)", "starting_structure": "a calculated one from the Alexandria database"}, "ground_state": {"method": "r²SCAN+U", "program": "dft", "energy_above_hull_meV_per_atom": 48, "magnetic_order": "ferrimagnetic"}, "notes_on_the_results": {"notes": ["In 10²¹ V/m², Vzz comes out as −24.5 (asymmetry 0.17) at Np1, −55.6 (asymmetry 0.74) at Np2 and −38.0 (asymmetry 0.14) at Np3. That isn't given as a value, since the f shell may be partly filled, and this calculation can't be relied on for which of its orbitals are filled.", "By Löwdin's projections, O3's p orbital along the axis of Vzz holds 1.46 electrons, and the two across it 1.75 each on average; O5's p orbital along the axis of Vzz holds 1.47 electrons, and the two across it 1.75 each on average; O6's p orbital along the axis of Vzz holds 1.45 electrons, and the two across it 1.72 each on average. These counts move charge from anions to cations, so they compare only between sites with like neighbours, and to about 0.03 electron. In our tests such counts followed large changes of a gradient, but not always those of about 10%.", "The remaining notes are on the crystal's structure and ground state.", "The crystal's relaxation moved far from the starting structure.", "The crystal's relaxation began in space group R-3m with 18 atoms in the primitive cell, and didn't keep that symmetry.", "In rougher runs, whose k-points may differ, another magnetic order lies only 1.2 meV per Np below the one that is given, and has a gap in r²SCAN+U that is about 0.3 eV wider.", "The electrons with a U may settle in several states, and this is the lowest that a search found in this cell."]}, "run_times": {"this_property": ["r²SCAN+U single point with electric field gradients (18 atoms, 128 k-points, spin-polarised): 55 s on 16 vCPUs (AMD EPYC).", "r²SCAN+U single point (18 atoms, 128 k-points, spin-polarised): 60 s on 16 vCPUs (AMD EPYC).", "Together these used 31 vCPU-minutes."]}}